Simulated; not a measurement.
{"formula": "KSbBr2F4", "space_group": "P4_2/m", "property": "electric field gradients and quadrupole couplings", "method": {"name": "r²SCAN", "program": "dft", "known_error": "In our tests on 74 crystals, 83 quadrupole couplings of various elements lay typically 10% from the measured ones, and within 25% four times in five, though small ones can be far off."}, "notes": ["The gradients are for atoms at rest. Vzz is the tensor's principal value of largest size. A coupling is the size of eQVzz/h, for the isotope's tabulated quadrupole moment Q (Stone, IAEA, INDC(NDS)-0833, 2021).", "Spin–orbit coupling is left out, which can move the gradients at and beside Sb. In our tests it moved some heavy elements' by next to nothing, and Bi's in Bi₂Se₃ by over half.", "The remaining notes are on the crystal's structure and ground state.", "The gap of a halide in r²SCAN is typically 25 to 35% too narrow, by our tests."], "structure": {"cell": {"a": 6.196, "c": 10.94}, "sites": [["K", "2e", 0, 0, 0.25], ["Sb", "2c", 0, 0.5, 0], ["Br", "4j", 0.2979, 0.2282, 0], ["F", "8k", 0.1441, 0.664, 0.1247]], "relaxed_in": "r²SCAN", "starting_structure": "a calculated one, made by putting other elements into a structure from the Materials Project or the Crystallography Open Database and relaxing it with the learned potential PET-OMat"}, "values": {"sites": {"K": {"Vzz_1e21_V_per_m2": 0.131, "asymmetry": 0.0, "isotope": "39K", "quadrupole_coupling_size_MHz": 0.19, "highest_NQR_line_MHz": 0.095}, "Sb": {"Vzz_1e21_V_per_m2": -6.01, "asymmetry": 0.14, "isotope": "121Sb", "quadrupole_coupling_size_MHz": 79.0, "highest_NQR_line_MHz": 23.6}, "Br": {"Vzz_1e21_V_per_m2": 53.8, "asymmetry": 0.04, "Vzz_axis": "at right angles to c (towards a neighbouring Sb)", "isotope": "79Br", "quadrupole_coupling_size_MHz": 401, "highest_NQR_line_MHz": 201}, "F": {"Vzz_1e21_V_per_m2": 15.3, "asymmetry": 0.01}}}, "ground_state": {"method": "r²SCAN", "program": "dft", "energy_above_hull_meV_per_atom": 26, "magnetic_order": "none"}, "notes_on_the_results": {"notes": ["Among the atoms of Br, Vzz lies along 2 different directions.", "By Löwdin's projections, Br's p orbital along the axis of Vzz holds 1.46 electrons, and the two across it 1.94 each on average. These counts move charge from anions to cations, so they compare only between sites with like neighbours, and to about 0.03 electron. In our tests such counts followed large changes of a gradient, but not always those of about 10%."]}, "run_times": {"this_property": ["r²SCAN single point with electric field gradients (16 atoms, 100 k-points): 18 s on 4 vCPUs (Intel Xeon).", "r²SCAN single point (16 atoms, 100 k-points): 25 s on 4 vCPUs (Intel Xeon).", "Together these used 2.9 vCPU-minutes."]}}